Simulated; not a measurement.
{"formula": "Sr2NiRhGa4", "space_group": "Amm2", "property": "optical response and colour of a metal", "method": {"name": "r²SCAN", "program": "dft", "known_error": "In our tests on 21 metals, its reflectance near 633 nm missed the measured one by 4 percentage points in the median, but by 19 to 28 in copper, TiN and AuAl₂, and in an earlier test by 38 in VN."}, "notes": ["The spectrum is that of independent particles, without local fields or spin–orbit coupling. The free electrons' damping isn't calculated, but taken as 0.1 eV. The transitions between bands are smeared by 0.1 eV, and their lifetimes, which would smooth peaks and dips, are left out.", "A reflectance is a flat surface's at normal incidence, and the colour is that of its mirror reflection in daylight. They and ε are means over polarisations. The film is free-standing and has that mean ε, and the sunlight is AM1.5G. The sphere is far smaller than the wavelength, and a value for a range is a mean over photon energy. The dip is the lowest clear local minimum from 390 to 750 nm, and its place is only rough.", "The lowest plasmon is taken as the first energy at which ε₁ rises through zero with an ε₂ under 2, or under 5 if that zero is sharp. The strongest peak of energy loss can lie far higher. Over 8 eV ε₁ often grazes zero, so the plasmon can be many eV wide, and another zero could have counted. Its energy hasn't been tested against measurement."], "values": {"unscreened_plasma_energy_of_free_electrons_eV": 4.11, "least_unscreened_plasma_energy_over_polarisations_eV": 3.15, "polarisation_of_plasmon_and_onset": "along b", "lowest_plasmon_eV": 12.81, "interband_onset_eV": null, "reflectance_percent": {"450 nm": 37, "550 nm": 50, "633 nm": 60, "650 nm": 62}, "permittivity_at_633_nm": {"ε1": -6.2, "ε2": 9.7}, "dip_in_reflectance": {"wavelength_nm": 410, "reflectance_percent": 36}, "interband_ε2": {"0.5 eV": 79, "0.75 eV": 46, "1 eV": 32, "1.25 eV": 25, "1.5 eV": 18, "2 eV": 9.3, "3 eV": 7.8, "5 eV": 5.3}, "plasmonic_quality_−ε1/ε2_at_633_nm": 0.63, "colour_CIELAB": {"L*": 76, "a*": 5, "b*": 15, "C*": 16}, "sunlight_absorbed_by_an_opaque_piece_percent": 40, "daylight_through_a_10_nm_film_percent": 45, "width_of_hyperbolic_range_eV": 0.0, "absorption_of_a_small_sphere_in_water_um2_per_um3": {"400 to 700 nm": 27, "700 to 1350 nm": 5.6}, "mean_interband_ε2_from_800_to_2500_nm": 38}, "structure": {"cell": {"a": 7.197, "b": 4.103, "c": 11.208}, "sites": [["Sr", "2a", 0, 0, 0], ["Sr", "2b", 0.5, 0, 0.0997], ["Ni", "2a", 0, 0, 0.2678], ["Rh", "2b", 0.5, 0, 0.8304], ["Ga", "4c", 0.1823, 0, 0.7251], ["Ga", "4c", 0.3, 0, 0.3692]], "relaxed_in": "r²SCAN", "starting_structure": "a calculated one from the Open Quantum Materials Database"}, "ground_state": {"method": "r²SCAN", "program": "dft", "energy_above_hull_meV_per_atom": 41, "magnetic_order": "none"}, "notes_on_the_results": {"notes": ["The free electrons' plasma energy is 4.11 eV (4.1 along a, 4.9 along b and 3.1 along c). The plasmon is given for light polarised along b, where the crystal conducts best. That polarisation's ε₁ first rises through zero at 3.05 eV, but with an ε₂ of 7.7 that is too damped to count as a plasmon. The lowest zero that is sharp, or has little loss, is the plasmon at 12.81 eV.", "Up to 8 eV, the mean ε₂ of the transitions between bands has local peaks of 10 at 3.5 eV and 6.0 at 6.2 eV. For light polarised along b, the ε₂ of the transitions between bands is already over 1 at 0.3 eV, the lowest energy that is looked at, so no onset is given. A clear window, in which it stays under 1 just above the plasmon, is looked for only where the plasmon lies under 5 eV.", "At 633 nm, by axis, ε is −7.5 + 8.4i along a, −8.8 + 8.6i along b and −2.2 + 12i along c. Depending on the polarisation, it reflects 63% along a, 67% along b and 50% along c, a contrast of 17 points.", "The absorption of a small sphere of it in water has no strong, clear peak between 0.5 and 5 eV, but rises to 88 μm² per μm³ by 5 eV. The sphere's plasmon needs ε₁ near −3.5 and a small ε₂.", "From 3.46 eV to 6.42 eV, ε₁ is negative for one polarisation and positive for another, and that is the widest of several such stretches. But to count as hyperbolic it has to be larger in size than ε₂ in both, and no such range is 0.05 eV wide. Within that stretch it comes nearest at 4.32 eV, where ε is −3.5 + 7.5i along a, −1.5 + 6.0i along b and 2.2 + 5.4i along c."]}, "run_times": {"this_property": ["r²SCAN single point with independent-particle optics (8 atoms, 384 k-points, 123 bands, k·p interpolation between the k-points): 2.6 min on 4 vCPUs (AMD EPYC)."]}}